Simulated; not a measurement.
{"formula": "Ag3F8", "space_group": "P2_1/c", "property": "effective masses", "method": {"name": "r²SCAN without spin–orbit coupling or phonons, as the bare bands' conductivity masses, averaged over each edge's carriers at 300 K", "program": "The DFT code and BoltzTraP2 26.3.1", "known_error": "We have no test on magnets or on bands as narrow as its electrons' and holes', whose masses depend strongly on the functional, and whose real carriers often hop as small polarons."}, "notes": ["A carrier's mass is the harmonic mean over directions.", "The distance to the next band is the least at one k-point, among the states within 0.1 eV of the edge.", "The moments are held in their order, which a real crystal may have lost at 300 K. Another order, even of nearly the same energy, can halve or double a heavy mass.", "Values are capped at 50 mₑ. A heavier mass is only rough, and the interpolation's noise can make it far too light.", "The remaining notes are on the crystal's structure and ground state.", "r²SCAN can choose the wrong magnetic order, or give one to a crystal that really has none."], "caution": "Some of these results are doubtful; see the notes after them.", "structure": {"cell": {"a": 4.952, "b": 11.155, "c": 6.961, "beta": 128.99}, "sites": [["Ag", "2a", 0, 0, 0], ["Ag", "4e", 0.2506, 0.1855, 0.5218], ["F", "4e", 0.0522, 0.7183, 0.7695], ["F", "4e", 0.0894, 0.0347, 0.3373], ["F", "4e", 0.4173, 0.1679, 0.208], ["F", "4e", 0.4621, 0.5928, 0.6711]], "relaxed_in": "r²SCAN", "starting_structure": "a measured one from the Crystallography Open Database"}, "values": {"electron_mass_mₑ": 7.9, "electron_masses_by_direction_mₑ": {"at 9° from the normal to the ab plane": 3.4, "along b": 16, "at 9° from a": 38}, "electron_density_of_states_mass_mₑ": 9.8, "effective_density_of_conduction_states_at_300_K_per_cm3": 7.7e+20, "distance_to_the_next_conduction_band_of_its_spin_eV": 0.0, "hole_mass_mₑ": 22, "hole_masses_by_direction_mₑ": {"along b": 10, "at 6° from c": 29, "at 6° from the normal to the bc plane": "over 50"}, "hole_density_of_states_mass_mₑ": 15, "effective_density_of_valence_states_at_300_K_per_cm3": 1.4e+21, "distance_to_the_next_valence_band_of_its_spin_eV": 0.0}, "ground_state": {"method": "r²SCAN", "program": "dft", "energy_above_hull_meV_per_atom": 0, "magnetic_order": "antiferromagnetic", "kind_of_order_is_decided_in_this_method": false}, "notes_on_the_results": {"notes": ["Holes: 10.5 mₑ along b, 29.1 at 6° from c and 110 at 6° from the normal to the bc plane, with a harmonic mean of 21.7. Their density-of-states mass, with all bands and valleys, is 14.7 mₑ. At the edge's own wavevector, the next band of its spin lies 0.08 eV lower. Among the states within 0.1 eV of the edge, that vertical distance falls to zero.", "The gap of these bands, 0.83 eV, is well under HSE06's, 2.49, so their edges may be other states than the real ones, or have other shapes.", "The magnetic cell is twice as large as the crystal's primitive cell. That folds the bands, so the next band can be the same one, brought from another wavevector.", "The remaining notes are on the crystal's structure and ground state.", "The magnetic order is undecided, since the lowest states are too close to rank with confidence.", "The gap depends on the order: in r²SCAN and on the same k-points, another state, with a net moment of 1.0 μB per formula unit, has a gap that is 0.11 eV narrower.", "Without a U, the gap in r²SCAN of a compound with moments on an open d shell can be several times too narrow."]}, "run_times": {"this_property": ["r²SCAN single point with band energies, 8 runs (44 atoms, 72 k-points, spin-polarised): from 68 s (bands at 2 k-points) to 4.3 min (bands at 160 k-points) on 16 vCPUs (AMD EPYC), summing to 27 min.", "BoltzTraP2, band interpolation and Boltzmann transport (44 atoms, 22 bands, 251 irreducible k-points): 4 s on 4 vCPUs (AMD EPYC).", "Together these used 7.2 vCPU-hours."]}}